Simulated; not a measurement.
{"series": "Fluorite oxides with 2 Al on cation sites, 1 Ce on cation sites and 1 anion vacancy, in a cell of 32 formula units, stress-free", "what_changes": "the host", "about": "These values are gathered from the members' own records, and the series may have further members that aren't given here. A pair of members is compared in the methods that have both. The methods disagree on it if two put it in opposite orders, each by more than any stated margin, and it's otherwise too close to tell if one is within that margin. Signs are counted likewise. A percentage is null where the mean size is within the margin. Agreement between methods doesn't show that they're right.", "quantities": [{"quantity": "the monoclinic (P2₁/c) phase's energy over the polar phase's, in meV per formula unit", "methods_and_checks": ["DFT, from structures that the learned potential PET-MAD proposed. Each semilocal functional has its own relaxations, and any other method is a single point on those of r²SCAN+rVV10. The nearest checks against measurements follow, for r²SCAN+rVV10. The tetragonal phase's energy over the monoclinic's at 0 K, against the heats of that change in hot HfO2 and ZrO2: 28% too high on 2 values (mark 30%); the change is 98% off. This missed our marks. Whether the dopants with which one lab found a high remanent polarisation (Y, La, Sr, Ba, Nd, Sm and Er) favour polar over monoclinic HfO2, at 6.25%, more than those with a low one (Al, Ga, In, Mg, Co and Ni): 42 of 42 pairs go the right way. This met our marks. The order within either group wasn't tested. Which way HfO2's phases move with more Y, Sr, Ba, Mg or Ce, against experiment: 5 of 6 go the right way. This met our marks. The wrong one is Mg's."], "members": [{"member": "Hf0.5Zr0.5O2", "r²SCAN+rVV10": -28.3, "r²SCAN": -43.8, "PBEsol": -46.3, "LDA": -34.5, "HSE06": -58.1}, {"member": "HfO2", "r²SCAN+rVV10": -31.5, "r²SCAN": -47.4, "PBEsol": -48.4, "LDA": -37.9, "HSE06": -59.3}, {"member": "ZrO2", "r²SCAN+rVV10": -24.2, "r²SCAN": -38.6, "PBEsol": -42.2, "LDA": -30.1, "HSE06": -52.9}], "agreement": {"margin": 2.0, "all methods": {"on_each_member's_sign": {"agree": 3, "disagree": 0}, "on_each_pair's_order": {"agree": 2, "disagree": 0, "too_close_to_tell": 1}}, "r²SCAN against r²SCAN+rVV10": {"on_each_member's_sign": {"agree": 3, "disagree": 0}, "on_each_pair's_order": {"agree": 3, "disagree": 0}, "mean_difference": -15.3, "mean_absolute_difference_as_percent_of_the_mean_size": 54.5, "mean_absolute_difference_in_changes_between_members_as_percent_of_their_mean_size": 20.5}, "PBEsol against r²SCAN+rVV10": {"on_each_member's_sign": {"agree": 3, "disagree": 0}, "on_each_pair's_order": {"agree": 3, "disagree": 0}, "mean_difference": -17.6, "mean_absolute_difference_as_percent_of_the_mean_size": 63.0, "mean_absolute_difference_in_changes_between_members_as_percent_of_their_mean_size": 15.1}, "LDA against r²SCAN+rVV10": {"on_each_member's_sign": {"agree": 3, "disagree": 0}, "on_each_pair's_order": {"agree": 3, "disagree": 0}, "mean_difference": -6.17, "mean_absolute_difference_as_percent_of_the_mean_size": 22.0, "mean_absolute_difference_in_changes_between_members_as_percent_of_their_mean_size": 6.8}, "HSE06 against r²SCAN+rVV10": {"on_each_member's_sign": {"agree": 3, "disagree": 0}, "on_each_pair's_order": {"agree": 2, "disagree": 0, "too_close_to_tell": 1}, "mean_difference": -28.8, "mean_absolute_difference_as_percent_of_the_mean_size": 102.7, "mean_absolute_difference_in_changes_between_members_as_percent_of_their_mean_size": 27.4}}}, {"quantity": "the tetragonal (P4₂/nmc) phase's energy over the polar phase's, in meV per formula unit", "methods_and_checks": ["DFT, from structures that the learned potential PET-MAD proposed. Each semilocal functional has its own relaxations, and any other method is a single point on those of r²SCAN+rVV10. The nearest checks against measurements follow, for r²SCAN+rVV10. The tetragonal phase's energy over the monoclinic's at 0 K, against the heats of that change in hot HfO2 and ZrO2: 28% too high on 2 values (mark 30%); the change is 98% off. This missed our marks. Whether the dopants with which one lab found a high remanent polarisation (Y, La, Sr, Ba, Nd, Sm and Er) favour polar over monoclinic HfO2, at 6.25%, more than those with a low one (Al, Ga, In, Mg, Co and Ni): 42 of 42 pairs go the right way. This met our marks. The order within either group wasn't tested. Which way HfO2's phases move with more Y, Sr, Ba, Mg or Ce, against experiment: 5 of 6 go the right way. This met our marks. The wrong one is Mg's."], "members": [{"member": "Hf0.5Zr0.5O2", "note": "Its own record lists a doubt. The cell that is listed as tetragonal is so only on average. It has distorted with the cell's own period, and only 55% of the Hf and Zr that could have eight bonds keep them. An undistorted tetragonal phase would lie higher.", "r²SCAN+rVV10": -16.7, "r²SCAN": -18.6, "PBEsol": -14.8, "LDA": -20.8, "HSE06": -24.1}, {"member": "HfO2", "note": "Its own record lists a doubt. The cell that is listed as tetragonal is so only on average. It has distorted with the cell's own period, and only 39% of the Hf and Zr that could have eight bonds keep them. An undistorted tetragonal phase would lie higher.", "r²SCAN+rVV10": -0.6, "r²SCAN": -4.2, "PBEsol": -0.6, "LDA": -2.9, "HSE06": -11.7}, {"member": "ZrO2", "r²SCAN+rVV10": -29.1, "r²SCAN": -29.8, "PBEsol": -25.6, "LDA": -40.6, "HSE06": -32.4}], "agreement": {"margin": 2.0, "all methods": {"on_each_member's_sign": {"agree": 2, "disagree": 0, "too_close_to_tell": 1}, "on_each_pair's_order": {"agree": 3, "disagree": 0}}, "r²SCAN against r²SCAN+rVV10": {"on_each_member's_sign": {"agree": 2, "disagree": 0, "too_close_to_tell": 1}, "on_each_pair's_order": {"agree": 3, "disagree": 0}, "mean_difference": -2.07, "mean_absolute_difference_as_percent_of_the_mean_size": 13.4, "mean_absolute_difference_in_changes_between_members_as_percent_of_their_mean_size": 10.2}, "PBEsol against r²SCAN+rVV10": {"on_each_member's_sign": {"agree": 2, "disagree": 0, "too_close_to_tell": 1}, "on_each_pair's_order": {"agree": 3, "disagree": 0}, "mean_difference": 1.8, "mean_absolute_difference_as_percent_of_the_mean_size": 11.6, "mean_absolute_difference_in_changes_between_members_as_percent_of_their_mean_size": 12.3}, "LDA against r²SCAN+rVV10": {"on_each_member's_sign": {"agree": 2, "disagree": 0, "too_close_to_tell": 1}, "on_each_pair's_order": {"agree": 3, "disagree": 0}, "mean_difference": -5.97, "mean_absolute_difference_as_percent_of_the_mean_size": 38.6, "mean_absolute_difference_in_changes_between_members_as_percent_of_their_mean_size": 32.3}, "HSE06 against r²SCAN+rVV10": {"on_each_member's_sign": {"agree": 2, "disagree": 0, "too_close_to_tell": 1}, "on_each_pair's_order": {"agree": 3, "disagree": 0}, "mean_difference": -7.27, "mean_absolute_difference_as_percent_of_the_mean_size": 47.0, "mean_absolute_difference_in_changes_between_members_as_percent_of_their_mean_size": 27.4}}}, {"quantity": "the polar phase's gap, in eV", "methods_and_checks": ["DFT, from structures that the learned potential PET-MAD proposed. Each semilocal functional has its own relaxations, and any other method is a single point on those of r²SCAN+rVV10. The gap counts a defect's level. The nearest checks against measurements follow. The HSE06 gap, against a film of Hf0.5Zr0.5O2: 6% too high on 1 value (mark 10%). This met our marks."], "members": [{"member": "Hf0.5Zr0.5O2", "r²SCAN+rVV10": 1.98, "r²SCAN": 1.96, "PBEsol": 1.75, "LDA": 1.77, "HSE06": 3.48}, {"member": "HfO2", "r²SCAN+rVV10": 1.96, "r²SCAN": 1.94, "PBEsol": 1.73, "LDA": 1.75, "HSE06": 3.47}, {"member": "ZrO2", "r²SCAN+rVV10": 1.99, "r²SCAN": 1.97, "PBEsol": 1.76, "LDA": 1.78, "HSE06": 3.48}], "agreement": {"margin": 0.03, "all methods": {"on_each_member's_sign": {"agree": 3, "disagree": 0}, "on_each_pair's_order": {"agree": 0, "disagree": 0, "too_close_to_tell": 3}}, "r²SCAN against r²SCAN+rVV10": {"on_each_member's_sign": {"agree": 3, "disagree": 0}, "on_each_pair's_order": {"agree": 0, "disagree": 0, "too_close_to_tell": 3}, "mean_difference": -0.02, "mean_absolute_difference_as_percent_of_the_mean_size": 1.0, "mean_absolute_difference_in_changes_between_members_as_percent_of_their_mean_size": null}, "PBEsol against r²SCAN+rVV10": {"on_each_member's_sign": {"agree": 3, "disagree": 0}, "on_each_pair's_order": {"agree": 0, "disagree": 0, "too_close_to_tell": 3}, "mean_difference": -0.23, "mean_absolute_difference_as_percent_of_the_mean_size": 11.6, "mean_absolute_difference_in_changes_between_members_as_percent_of_their_mean_size": null}, "LDA against r²SCAN+rVV10": {"on_each_member's_sign": {"agree": 3, "disagree": 0}, "on_each_pair's_order": {"agree": 0, "disagree": 0, "too_close_to_tell": 3}, "mean_difference": -0.21, "mean_absolute_difference_as_percent_of_the_mean_size": 10.6, "mean_absolute_difference_in_changes_between_members_as_percent_of_their_mean_size": null}, "HSE06 against r²SCAN+rVV10": {"on_each_member's_sign": {"agree": 3, "disagree": 0}, "on_each_pair's_order": {"agree": 0, "disagree": 0, "too_close_to_tell": 3}, "mean_difference": 1.5, "mean_absolute_difference_as_percent_of_the_mean_size": 75.9, "mean_absolute_difference_in_changes_between_members_as_percent_of_their_mean_size": null}}}, {"quantity": "the barrier to uniform reversal by the tetragonal structure, in meV per formula unit", "methods_and_checks": ["DFT, from structures that the learned potential PET-MAD proposed. Each semilocal functional has its own relaxations, and any other method is a single point on those of r²SCAN+rVV10. A barrier is its top over the starting state, so it leaves out the larger climb from any lower structure on the way. Barriers have no measured values. The nearest checks against measurements follow, for r²SCAN+rVV10. The steepest slope of a uniform reversal's energy against its polarisation, on the route where it's least, against the coercive fields along c of (111) HfO2 films with Ce, Y or Zr: 7.7 times as large on 5 values (mark 50%). This missed our marks. Films switch by nuclei and moving walls."], "members": [{"member": "Hf0.5Zr0.5O2", "r²SCAN+rVV10": 34.9, "r²SCAN": 29.7, "PBEsol": 33.4, "LDA": 39.8, "HSE06": 26.9}, {"member": "HfO2", "r²SCAN+rVV10": 51.0, "r²SCAN": 44.5, "PBEsol": 47.6, "LDA": 52.1, "HSE06": 40.1}, {"member": "ZrO2", "r²SCAN+rVV10": 22.3, "r²SCAN": 18.7, "PBEsol": 22.1, "LDA": 26.3, "HSE06": 16.6}], "agreement": {"margin": 2.0, "all methods": {"on_each_member's_sign": {"agree": 3, "disagree": 0}, "on_each_pair's_order": {"agree": 3, "disagree": 0}}, "r²SCAN against r²SCAN+rVV10": {"on_each_member's_sign": {"agree": 3, "disagree": 0}, "on_each_pair's_order": {"agree": 3, "disagree": 0}, "mean_difference": -5.1, "mean_absolute_difference_as_percent_of_the_mean_size": 14.1, "mean_absolute_difference_in_changes_between_members_as_percent_of_their_mean_size": 10.1}, "PBEsol against r²SCAN+rVV10": {"on_each_member's_sign": {"agree": 3, "disagree": 0}, "on_each_pair's_order": {"agree": 3, "disagree": 0}, "mean_difference": -1.7, "mean_absolute_difference_as_percent_of_the_mean_size": 4.7, "mean_absolute_difference_in_changes_between_members_as_percent_of_their_mean_size": 11.1}, "LDA against r²SCAN+rVV10": {"on_each_member's_sign": {"agree": 3, "disagree": 0}, "on_each_pair's_order": {"agree": 3, "disagree": 0}, "mean_difference": 3.33, "mean_absolute_difference_as_percent_of_the_mean_size": 9.2, "mean_absolute_difference_in_changes_between_members_as_percent_of_their_mean_size": 13.2}, "HSE06 against r²SCAN+rVV10": {"on_each_member's_sign": {"agree": 3, "disagree": 0}, "on_each_pair's_order": {"agree": 3, "disagree": 0}, "mean_difference": -8.2, "mean_absolute_difference_as_percent_of_the_mean_size": 22.7, "mean_absolute_difference_in_changes_between_members_as_percent_of_their_mean_size": 18.1}}}, {"quantity": "the barrier to uniform reversal across the cation planes, in meV per formula unit", "methods_and_checks": ["DFT, from structures that the learned potential PET-MAD proposed. Each semilocal functional has its own relaxations, and any other method is a single point on those of r²SCAN+rVV10. A barrier is its top over the starting state, so it leaves out the larger climb from any lower structure on the way. Barriers have no measured values. The nearest checks against measurements follow, for r²SCAN+rVV10. The steepest slope of a uniform reversal's energy against its polarisation, on the route where it's least, against the coercive fields along c of (111) HfO2 films with Ce, Y or Zr: 7.7 times as large on 5 values (mark 50%). This missed our marks. Films switch by nuclei and moving walls."], "members": [{"member": "Hf0.5Zr0.5O2", "r²SCAN+rVV10": 146.5, "r²SCAN": 161.9, "PBEsol": 145.8, "LDA": 137.6, "HSE06": 178.4}, {"member": "HfO2", "note": "Its own record lists a doubt. On the route across the cation planes, in r²SCAN+rVV10, r²SCAN, PBEsol and LDA, an atom ends on another site than its own, as when it fills a vacancy. That hop is part of the route's energies and of the charge that it moves.", "r²SCAN+rVV10": 164.5, "r²SCAN": 180.2, "PBEsol": 162.9, "LDA": 155.3, "HSE06": 193.6}, {"member": "ZrO2", "note": "Its own record lists a doubt. In r²SCAN, the reversed state of the route across the cation planes relaxed to a structure nearer to the tetragonal phase.", "r²SCAN+rVV10": 134.0, "PBEsol": 134.7, "LDA": 127.7, "HSE06": 167.7}], "agreement": {"margin": 2.0, "all methods": {"on_each_member's_sign": {"agree": 3, "disagree": 0}, "on_each_pair's_order": {"agree": 3, "disagree": 0}}, "PBEsol against r²SCAN+rVV10": {"on_each_member's_sign": {"agree": 3, "disagree": 0}, "on_each_pair's_order": {"agree": 3, "disagree": 0}, "mean_difference": -0.533, "mean_absolute_difference_as_percent_of_the_mean_size": 0.7, "mean_absolute_difference_in_changes_between_members_as_percent_of_their_mean_size": 7.5}, "LDA against r²SCAN+rVV10": {"on_each_member's_sign": {"agree": 3, "disagree": 0}, "on_each_pair's_order": {"agree": 3, "disagree": 0}, "mean_difference": -8.13, "mean_absolute_difference_as_percent_of_the_mean_size": 5.5, "mean_absolute_difference_in_changes_between_members_as_percent_of_their_mean_size": 9.5}, "HSE06 against r²SCAN+rVV10": {"on_each_member's_sign": {"agree": 3, "disagree": 0}, "on_each_pair's_order": {"agree": 3, "disagree": 0}, "mean_difference": 31.6, "mean_absolute_difference_as_percent_of_the_mean_size": 21.3, "mean_absolute_difference_in_changes_between_members_as_percent_of_their_mean_size": 15.1}, "r²SCAN against r²SCAN+rVV10": {"on_each_member's_sign": {"agree": 2, "disagree": 0}, "on_each_pair's_order": {"agree": 1, "disagree": 0}, "mean_difference": 15.5, "mean_absolute_difference_as_percent_of_the_mean_size": 10.0, "mean_absolute_difference_in_changes_between_members_as_percent_of_their_mean_size": 1.7}}}, {"quantity": "the barrier on the lowest free path found, in meV per formula unit", "methods_and_checks": ["DFT, from structures that the learned potential PET-MAD proposed. Each semilocal functional has its own relaxations, and any other method is a single point on those of r²SCAN+rVV10. A barrier is its top over the starting state, so it leaves out the larger climb from any lower structure on the way. On a free path the rows of atoms needn't reverse in step, so its barrier depends on the cell's size. The main method is r²SCAN+rVV10. The other methods have only the saddle that is highest in the main one. Barriers have no measured values. The nearest checks against measurements follow, for r²SCAN+rVV10. The steepest slope of a uniform reversal's energy against its polarisation, on the route where it's least, against the coercive fields along c of (111) HfO2 films with Ce, Y or Zr: 7.7 times as large on 5 values (mark 50%). This missed our marks. Films switch by nuclei and moving walls."], "members": [{"member": "Hf0.5Zr0.5O2", "r²SCAN+rVV10": 26.6, "r²SCAN": 23.4, "PBEsol": 24.3, "LDA": 25.0, "HSE06": 19.3}, {"member": "HfO2", "r²SCAN+rVV10": 41.7, "r²SCAN": 36.4, "PBEsol": 37.6, "LDA": 37.4, "HSE06": 32.2}, {"member": "ZrO2", "note": "Its own record lists a doubt. On the free path HSE06 has only a point at the r²SCAN+rVV10 top, and is much lower there. Its own top may lie elsewhere on that path and be higher.", "r²SCAN+rVV10": 17.6, "r²SCAN": 14.9, "PBEsol": 16.2, "LDA": 18.5, "HSE06": 12.3}], "agreement": {"margin": 2.0, "all methods": {"on_each_member's_sign": {"agree": 3, "disagree": 0}, "on_each_pair's_order": {"agree": 3, "disagree": 0}}, "r²SCAN against r²SCAN+rVV10": {"on_each_member's_sign": {"agree": 3, "disagree": 0}, "on_each_pair's_order": {"agree": 3, "disagree": 0}, "mean_difference": -3.73, "mean_absolute_difference_as_percent_of_the_mean_size": 13.0, "mean_absolute_difference_in_changes_between_members_as_percent_of_their_mean_size": 10.8}, "PBEsol against r²SCAN+rVV10": {"on_each_member's_sign": {"agree": 3, "disagree": 0}, "on_each_pair's_order": {"agree": 3, "disagree": 0}, "mean_difference": -2.6, "mean_absolute_difference_as_percent_of_the_mean_size": 9.1, "mean_absolute_difference_in_changes_between_members_as_percent_of_their_mean_size": 11.2}, "LDA against r²SCAN+rVV10": {"on_each_member's_sign": {"agree": 3, "disagree": 0}, "on_each_pair's_order": {"agree": 3, "disagree": 0}, "mean_difference": -1.67, "mean_absolute_difference_as_percent_of_the_mean_size": 7.9, "mean_absolute_difference_in_changes_between_members_as_percent_of_their_mean_size": 21.6}, "HSE06 against r²SCAN+rVV10": {"on_each_member's_sign": {"agree": 3, "disagree": 0}, "on_each_pair's_order": {"agree": 3, "disagree": 0}, "mean_difference": -7.37, "mean_absolute_difference_as_percent_of_the_mean_size": 25.7, "mean_absolute_difference_in_changes_between_members_as_percent_of_their_mean_size": 17.4}}}, {"quantity": "the polarisation that reverses by the tetragonal structure, in μC/cm²", "methods_and_checks": ["DFT, from structures that the learned potential PET-MAD proposed. Each semilocal functional has its own relaxations, and any other method is a single point on those of r²SCAN+rVV10. The nearest checks against measurements follow, for r²SCAN+rVV10. The polarisation by the tetragonal route, against spontaneous ones inferred from Y-doped HfO2 films: 12% off on 3 values (mark 20%). This met our marks. That polarisation, against √3 times the remanent one of (111) HfO2 films with Ce, Y or Zr: 2.1 times as large on 5 values (mark 20%); the changes are 46% off; 2 of 2 go the right way. This missed our marks. A remanent value counts only the part of a film that is polar and switches."], "members": [{"member": "Hf0.5Zr0.5O2", "r²SCAN+rVV10": 45.6, "r²SCAN": 43.5, "PBEsol": 46.3, "LDA": 48.7}, {"member": "HfO2", "r²SCAN+rVV10": 46.0, "r²SCAN": 43.5, "PBEsol": 46.3, "LDA": 49.0}, {"member": "ZrO2", "r²SCAN+rVV10": 43.5, "r²SCAN": 41.2, "PBEsol": 44.5, "LDA": 46.6}], "agreement": {"margin": 0.3, "all methods": {"on_each_member's_sign": {"agree": 3, "disagree": 0}, "on_each_pair's_order": {"agree": 2, "disagree": 0, "too_close_to_tell": 1}}, "r²SCAN against r²SCAN+rVV10": {"on_each_member's_sign": {"agree": 3, "disagree": 0}, "on_each_pair's_order": {"agree": 2, "disagree": 0, "too_close_to_tell": 1}, "mean_difference": -2.3, "mean_absolute_difference_as_percent_of_the_mean_size": 5.1, "mean_absolute_difference_in_changes_between_members_as_percent_of_their_mean_size": 16.0}, "PBEsol against r²SCAN+rVV10": {"on_each_member's_sign": {"agree": 3, "disagree": 0}, "on_each_pair's_order": {"agree": 2, "disagree": 0, "too_close_to_tell": 1}, "mean_difference": 0.667, "mean_absolute_difference_as_percent_of_the_mean_size": 1.5, "mean_absolute_difference_in_changes_between_members_as_percent_of_their_mean_size": 28.0}, "LDA against r²SCAN+rVV10": {"on_each_member's_sign": {"agree": 3, "disagree": 0}, "on_each_pair's_order": {"agree": 2, "disagree": 0, "too_close_to_tell": 1}, "mean_difference": 3.07, "mean_absolute_difference_as_percent_of_the_mean_size": 6.8, "mean_absolute_difference_in_changes_between_members_as_percent_of_their_mean_size": 4.0}}}, {"quantity": "the polarisation that reverses across the cation planes, in μC/cm²", "methods_and_checks": ["DFT, from structures that the learned potential PET-MAD proposed. Each semilocal functional has its own relaxations, and any other method is a single point on those of r²SCAN+rVV10. The nearest checks against measurements follow, for r²SCAN+rVV10. The polarisation by the tetragonal route, against spontaneous ones inferred from Y-doped HfO2 films: 12% off on 3 values (mark 20%). This met our marks. That polarisation, against √3 times the remanent one of (111) HfO2 films with Ce, Y or Zr: 2.1 times as large on 5 values (mark 20%); the changes are 46% off; 2 of 2 go the right way. This missed our marks. A remanent value counts only the part of a film that is polar and switches."], "members": [{"member": "Hf0.5Zr0.5O2", "r²SCAN+rVV10": 74.3, "r²SCAN": 76.0, "PBEsol": 74.4, "LDA": 74.2}, {"member": "HfO2", "note": "Its own record lists a doubt. On the route across the cation planes, in r²SCAN+rVV10, r²SCAN, PBEsol and LDA, an atom ends on another site than its own, as when it fills a vacancy. That hop is part of the route's energies and of the charge that it moves.", "r²SCAN+rVV10": 75.9, "r²SCAN": 77.1, "PBEsol": 75.6, "LDA": 75.7}, {"member": "ZrO2", "note": "Its own record lists a doubt. In r²SCAN, the reversed state of the route across the cation planes relaxed to a structure nearer to the tetragonal phase.", "r²SCAN+rVV10": 77.7, "PBEsol": 76.8, "LDA": 76.3}], "agreement": {"margin": 0.3, "all methods": {"on_each_member's_sign": {"agree": 3, "disagree": 0}, "on_each_pair's_order": {"agree": 3, "disagree": 0}}, "PBEsol against r²SCAN+rVV10": {"on_each_member's_sign": {"agree": 3, "disagree": 0}, "on_each_pair's_order": {"agree": 3, "disagree": 0}, "mean_difference": -0.367, "mean_absolute_difference_as_percent_of_the_mean_size": 0.6, "mean_absolute_difference_in_changes_between_members_as_percent_of_their_mean_size": 29.4}, "LDA against r²SCAN+rVV10": {"on_each_member's_sign": {"agree": 3, "disagree": 0}, "on_each_pair's_order": {"agree": 3, "disagree": 0}, "mean_difference": -0.567, "mean_absolute_difference_as_percent_of_the_mean_size": 0.7, "mean_absolute_difference_in_changes_between_members_as_percent_of_their_mean_size": 38.2}, "r²SCAN against r²SCAN+rVV10": {"on_each_member's_sign": {"agree": 2, "disagree": 0}, "on_each_pair's_order": {"agree": 1, "disagree": 0}, "mean_difference": 1.45, "mean_absolute_difference_as_percent_of_the_mean_size": 1.9, "mean_absolute_difference_in_changes_between_members_as_percent_of_their_mean_size": 31.3}}}]}